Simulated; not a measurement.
{"formula": "Co5Ni6Ir", "space_group": "Immm", "property": "plasma frequency and Fermi velocity", "method": {"name": "r²SCAN", "program": "The DFT code and BoltzTraP2 26.3.1", "known_error": "In our tests on 28 metals, its plasma frequencies missed the measured ones by 13% in the median and were mostly too high, most of all in the magnets Fe and FeSn, at 1.7 and 2.6 times the measured."}, "notes": ["BoltzTraP2 interpolated the bands from 1642 irreducible k-points. The sums over the Fermi surface are at 300 K, without spin–orbit coupling. The plasma frequency is Drude's, unscreened. All electrons are taken to have one mean free path λ, which isn't calculated. Correlations that make electrons heavier are left out.", "These are the figures of the magnetic order that is given, and can change much with that order.", "The remaining notes are on the crystal's structure and ground state.", "r²SCAN puts the magnetic metals Cr, Fe and Co too low in energy beside many of their compounds, so one that has been made can seem unstable, most of all where that element is among its competing phases.", "The magnetic orders were compared without spin–orbit coupling, which is strong on Ir, and can change which is lowest.", "r²SCAN can give a metal moments that are too large, or that the real one lacks, and can choose the wrong order."], "structure": {"cell": {"a": 3.495, "b": 7.285, "c": 10.399}, "sites": [["Co", "2a", 0, 0, 0], ["Co", "4i", 0, 0, 0.3269], ["Co", "4j", 0.5, 0, 0.164], ["Ni", "4h", 0, 0.2546, 0.5], ["Ni", "8l", 0, 0.2476, 0.1679], ["Ir", "2d", 0.5, 0, 0.5]], "relaxed_in": "r²SCAN", "starting_structure": "a calculated one from the Alexandria database"}, "values": {"plasma_frequency_eV": 5.51, "rms_fermi_velocity_1e5_m_per_s": 4.54, "resistivity_times_mean_free_path_1e-16_ohm_m2": 8.82, "lowest_plasma_frequency_eV": 5.4, "highest_plasma_frequency_eV": 5.6, "resistivity_times_mean_free_path_along_best_axis_1e-16_ohm_m2": 8.49, "resistivity_times_mean_free_path_along_worst_axis_1e-16_ohm_m2": 9.27, "spin_polarisation_of_current_percent": 37}, "ground_state": {"method": "r²SCAN", "program": "dft", "energy_above_hull_meV_per_atom": 15, "magnetic_order": "ferromagnetic"}, "notes_on_the_results": {"notes": ["The plasma frequency is 5.60 eV along a, 5.53 along b and 5.40 along c, with a root mean square of 5.51.", "The resistivity times λ is 8.49 × 10⁻¹⁶ Ω m² along b, 8.73 along a and 9.27 along c, with a harmonic mean of 8.82.", "The mean plasma frequency is 4.56 eV for the majority spin and 3.09 eV for the minority spin, which add in squares. In these sums the two spins have 0.15 and 0.47 states per eV and atom, with root-mean-square velocities of 7.52 and 2.94 × 10⁵ m/s. With one relaxation time, the current's spin polarisation is 37%, in favour of the majority spin."]}, "run_times": {"this_property": ["r²SCAN single point with band energies, 14 runs (12 atoms, 675 k-points, spin-polarised): from 16 s (bands at 114 k-points) to 73 s (bands at 274 k-points) on 16 vCPUs, summing to 9.5 min.", "BoltzTraP2, band interpolation and Boltzmann transport, 4 runs (12 atoms): from 17 s (20 bands, 114 irreducible k-points) to 38 s (21 bands, 1,642 irreducible k-points) on 4 vCPUs (AMD EPYC), summing to 1.9 min.", "Together these used 2.7 vCPU-hours."]}}